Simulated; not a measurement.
{"formula": "Ba2Mg2Zn15", "space_group": "R-3m", "property": "electric field gradients and quadrupole couplings", "method": {"name": "r²SCAN", "program": "dft", "known_error": "In our tests on 74 crystals, 83 quadrupole couplings of various elements lay typically 10% from the measured ones, and within 25% four times in five, though small ones can be far off."}, "notes": ["The gradients are for atoms at rest. Vzz is the tensor's principal value of largest size. A coupling is the size of eQVzz/h, for the isotope's tabulated quadrupole moment Q (Stone, IAEA, INDC(NDS)-0833, 2021). A site's number counts its element's sites in the structure's order."], "caution": "Some of these results are doubtful; see the notes after them.", "values": {"sites": {"Ba": {"Vzz_1e21_V_per_m2": 2.11, "asymmetry": 0.0, "isotope": "137Ba", "quadrupole_coupling_size_MHz": 12.0, "highest_NQR_line_MHz": 6.01}, "Mg": {"Vzz_1e21_V_per_m2": 0.43, "asymmetry": 0.0, "isotope": "25Mg", "quadrupole_coupling_size_MHz": 2.08, "highest_NQR_line_MHz": 0.623}, "Zn1": {"Vzz_1e21_V_per_m2": 1.59, "asymmetry": 0.49, "Vzz_axis": "at right angles to c", "isotope": "67Zn", "quadrupole_coupling_size_MHz": 4.68, "highest_NQR_line_MHz": 1.35}, "Zn2": {"Vzz_1e21_V_per_m2": -2.52, "asymmetry": 0.82, "Vzz_axis": "at 30° to its shortest bond (to Zn)", "isotope": "67Zn", "quadrupole_coupling_size_MHz": 7.45, "highest_NQR_line_MHz": 2.03}, "Zn3": {"Vzz_1e21_V_per_m2": 1.05, "asymmetry": 0.59, "Vzz_axis": "at 78° to its shortest bond (to Zn)", "isotope": "67Zn", "quadrupole_coupling_size_MHz": 3.09, "highest_NQR_line_MHz": 0.873}}}, "structure": {"cell": {"a": 9.346, "c": 13.672}, "sites": [["Ba", "6c", 0, 0, 0.345], ["Mg", "6c", 0, 0, 0.1032], ["Zn", "9d", 0.5, 0, 0.5], ["Zn", "18f", 0.2823, 0, 0], ["Zn", "18h", 0.167, 0.833, 0.4903]], "relaxed_in": "r²SCAN", "starting_structure": "a calculated one from the Alexandria database"}, "ground_state": {"method": "r²SCAN", "program": "dft", "energy_above_hull_meV_per_atom": 68, "magnetic_order": "none"}, "notes_on_the_results": {"notes": ["At Zn2, a coarser mesh of k-points changes the gradient by 5%.", "At Zn3, a coarser mesh of k-points changes the gradient by 10%.", "At Ba and Mg, a coarser mesh of k-points may change the gradient by up to a quarter, or by 0.04 × 10²¹ V/m² where it is small.", "Where the asymmetry is near 1, Vzz's sign and axis say little."]}, "run_times": {"this_property": ["r²SCAN single point with electric field gradients, 2 runs (19 atoms): 16 s (7×7×7 k-mesh) and 36 s (9×9×9 k-mesh) on 16 vCPUs (Intel Xeon)."]}}